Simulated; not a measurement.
{"formula": "CuZnSe2", "space_group": "R3m", "property": "plasma frequency and Fermi velocity", "method": {"name": "r²SCAN", "program": "The DFT code and BoltzTraP2 26.3.1", "known_error": "In our tests on 28 metals, its plasma frequencies missed the measured ones by 13% in the median and were mostly too high, most of all in the magnets Fe and FeSn, at 1.7 and 2.6 times the measured."}, "notes": ["BoltzTraP2 interpolated the bands from 266 irreducible k-points. The sums over the Fermi surface are at 300 K, without spin–orbit coupling. The plasma frequency is Drude's, unscreened. All electrons are taken to have one mean free path λ, which isn't calculated. Correlations that make electrons heavier are left out."], "values": {"plasma_frequency_eV": 3.64, "rms_fermi_velocity_1e5_m_per_s": 4.88, "resistivity_times_mean_free_path_1e-16_ohm_m2": 18.7, "lowest_plasma_frequency_eV": 3.2, "highest_plasma_frequency_eV": 3.85, "resistivity_times_mean_free_path_along_best_axis_1e-16_ohm_m2": 16.6, "resistivity_times_mean_free_path_along_worst_axis_1e-16_ohm_m2": 24.9}, "structure": {"cell": {"a": 3.913, "c": 19.367}, "sites": [["Cu", "3a", 0, 0, 0], ["Zn", "3a", 0, 0, 0.4973], ["Se", "3a", 0, 0, 0.3713], ["Se", "3a", 0, 0, 0.8757]], "relaxed_in": "r²SCAN", "starting_structure": "a calculated one from the Alexandria database"}, "ground_state": {"method": "r²SCAN", "program": "dft", "energy_above_hull_meV_per_atom": 40, "magnetic_order": "none"}, "notes_on_the_results": {"notes": ["The plasma frequency is 3.85 eV in the ab plane and 3.20 along c, with a root mean square of 3.64. On their own k-mesh, these sums have 0.46 states per eV and atom at the Fermi level.", "The resistivity times λ is 16.6 × 10⁻¹⁶ Ω m² in the ab plane and 24.9 along c, with a harmonic mean of 18.7."]}, "run_times": {"this_property": ["r²SCAN single point with band energies, 3 runs (4 atoms, 500 k-points): from 13 s (bands at 98 k-points) to 20 s (bands at 320 k-points) on 4 vCPUs (AMD EPYC), summing to 46 s.", "BoltzTraP2, band interpolation and Boltzmann transport, 2 runs (4 atoms, 5 bands): 4 s (266 irreducible k-points) and 5 s (98 irreducible k-points) on 4 vCPUs (AMD EPYC).", "Together these used 3.7 vCPU-minutes."]}}